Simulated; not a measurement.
{"material": "amorphous In₇₁Zn₂₉ oxide", "nominal_atomic_percent": {"In": 30.15, "O": 57.54, "Zn": 12.31}, "how_its_cells_were_made": "The learned potential PET-MAD-S 1.6 cooled 6 melts of about 99 atoms (starting temperature 3100 to 3400 K) at 68 to 210 K/ps, with its pressure corrected to DFT's, to 45% of their starting temperature, and then to 300 K in a few ps. VASP, in r²SCAN+rVV10 without spin, then relaxed each glass's atoms and volume at 0 K. Springs kept the hot anions from pairing. So fast a quench leaves more disorder than a real glass has, and the composition may really crystallise or unmix.", "cell": "Number 3 of 6. One cell's values scatter about the glass's.", "atoms_in_the_cell": {"In": 30, "O": 58, "Zn": 13}, "structure": {"method": "A learned potential's quench, last relaxed in r²SCAN+rVV10 by our DFT code.", "cubic_cell_side_angstrom": 10.896, "positions_angstrom": {"In": [[0.11, 6.97, 5.03], [3.12, 2.65, 0.67], [10.45, 9.67, 9.06], [8.61, 6.62, 7.39], [3.27, 8.8, 3.96], [3.01, 5.62, 3.42], [5.24, 5.21, 5.86], [10.56, 6.92, 1.78], [2.5, 0.0, 9.2], [5.76, 8.09, 5.9], [8.56, 1.71, 2.67], [5.3, 7.5, 1.73], [10.89, 1.18, 0.38], [2.89, 5.89, 0.12], [0.29, 3.87, 2.27], [10.83, 1.95, 5.54], [5.33, 0.03, 0.81], [8.83, 9.96, 5.74], [9.18, 4.12, 10.41], [7.15, 2.12, 5.93], [8.59, 1.45, 8.65], [0.42, 4.88, 7.51], [3.36, 2.42, 6.05], [6.05, 10.67, 3.89], [8.38, 9.81, 0.94], [2.32, 7.58, 7.32], [5.37, 2.31, 8.74], [2.31, 9.08, 0.91], [5.3, 3.09, 3.41], [6.08, 3.85, 0.3]], "O": [[6.89, 6.39, 6.22], [7.39, 7.42, 8.95], [4.63, 3.72, 7.27], [8.82, 5.87, 3.29], [2.83, 9.56, 7.61], [2.02, 1.17, 5.05], [1.3, 3.09, 6.82], [1.35, 7.32, 0.42], [5.06, 1.9, 10.75], [2.53, 4.47, 1.63], [10.63, 5.19, 0.68], [5.35, 5.3, 2.2], [7.23, 8.99, 4.64], [6.69, 9.76, 10.58], [0.85, 5.73, 3.38], [4.27, 6.6, 7.57], [9.95, 3.02, 3.92], [1.32, 2.04, 1.9], [8.75, 10.2, 7.8], [1.69, 8.54, 5.32], [0.67, 0.3, 7.89], [9.45, 7.99, 6.04], [6.83, 3.94, 4.93], [9.25, 0.16, 10.23], [4.43, 6.89, 4.66], [6.98, 3.16, 2.17], [9.8, 5.34, 6.1], [4.61, 9.79, 5.24], [6.66, 1.09, 7.67], [1.89, 5.51, 9.07], [1.62, 5.99, 6.21], [9.61, 2.74, 1.17], [7.62, 5.29, 0.37], [7.36, 7.88, 1.78], [9.82, 0.05, 2.05], [10.21, 2.6, 9.42], [3.68, 10.17, 10.74], [3.81, 4.06, 4.6], [10.63, 10.77, 5.11], [9.59, 8.12, 0.14], [0.95, 10.21, 10.61], [7.3, 3.1, 9.54], [4.11, 1.68, 2.33], [4.86, 9.51, 2.48], [9.78, 5.54, 8.86], [9.12, 2.26, 6.73], [4.51, 7.21, 10.69], [1.95, 10.03, 2.77], [5.67, 9.09, 7.72], [3.19, 7.42, 2.29], [7.91, 0.73, 4.56], [7.03, 0.3, 2.05], [5.24, 1.61, 4.97], [4.21, 4.28, 10.23], [3.76, 1.21, 7.83], [10.21, 8.23, 3.34], [1.92, 1.88, 10.08], [0.45, 7.96, 8.34]], "Zn": [[8.77, 4.51, 4.73], [2.45, 1.02, 3.16], [0.06, 10.04, 3.32], [0.16, 6.74, 9.84], [1.42, 10.31, 6.23], [7.91, 7.13, 10.78], [7.33, 5.2, 2.37], [3.63, 4.94, 8.43], [7.22, 9.53, 8.78], [4.53, 10.5, 7.08], [5.35, 7.54, 8.99], [8.24, 7.71, 3.62], [0.9, 2.19, 8.46]]}}, "density": {"method": "The volume that VASP's r²SCAN+rVV10 gave after the learned potential's quench.", "known_error": "It was 4% from the measured density (root mean square) in 45 oxide glasses and dense films.", "g_per_cm3": 6.7}, "thermal_conductivity": {"method": "Calculated by the harmonic theory of Allen and Feldman, in r²SCAN+rVV10 without spin, by our plane-wave PAW DFT code. That relaxed the cell's atoms again at its volume, to 0.003 eV/Å, and found its force constants by perturbation theory, at 500 eV and Γ. They were interpolated to 4×4×4 wavevectors, with the long-ranged forces of the Born charges. A mode's diffusivity sums its couplings to the others by the heat flux, and we gave that sum's delta function a Gaussian's standard deviation of 0.95 meV, which is four spacings of the lower half of the modes. The modes have Bose–Einstein statistics, and the structure is frozen at every temperature. Anharmonicity, the long free paths of sound waves, any electrons' heat and a film's interfaces are left out.", "known_error": "It usually reads low, and it failed its check on films. For about 55 bulk oxide glasses at room temperature, it gave a median 0.8 of the measured value, and 0.65 to 1.1 for eight in ten. About a quarter of those were measured as diffusivities, which we multiplied by our own heat capacities. For 19 oxide and nitride films the median was 0.8 too, but that range was 0.5 to 1.6, and it predicted the changes between one laboratory's films no better than assuming none. In–Zn and In–Ga–Zn oxides read 0.45 to 0.75, and no oxide of Hf or Zr could be checked. Other temperatures are nearly unchecked, and the cold values can be much lower still, as Si₃N₄'s was at 100 K.", "at_300_k_w_per_m_k": 0.883, "along_x_y_and_z_at_300_k_w_per_m_k": [0.861, 0.908, 0.881], "by_temperature_w_per_m_k": {"100 K": 0.507, "150 K": 0.662, "200 K": 0.767, "250 K": 0.836, "300 K": 0.883, "400 K": 0.938, "500 K": 0.967, "600 K": 0.984}}, "dielectric_response": {"method": "Perturbation theory in r²SCAN+rVV10 by our DFT code, on a shifted 2×2×2 mesh, with the ions' part from the harmonic modes at Γ. One soft mode can dominate that part in a cell.", "known_error": "These weren't themselves checked against measurements. In 356 oxide cells both constants were a median 2% above those of a method in VASP, whose static constant erred by about 25% against measured oxides. That one was 1.6 to 1.8 times too high for five of nine films with much La or Zr, and only 0.4 to 0.6 of the four highest measured constants, those of Nb₂O₅, SrTa₂O₆, LaLuO₃ and a bismuth borate.", "electronic_dielectric_constant": 4.59, "static_dielectric_constant": 17.0, "mean_born_charges_e": {"In": 3.26, "O": -2.17, "Zn": 2.13}}, "notes_on_the_results": {"remarks": ["2 of the 6 melts showed Bragg peaks at first, and ended amorphous only when cooled again, faster."]}, "run_times": ["r²SCAN+rVV10 relaxation, perturbation theory with a field and Allen–Feldman sums in our DFT code (101 atoms): 683 s on 16 vCPUs (AMD EPYC)."]}